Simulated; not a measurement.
{"series": "On surfaces of ZrF₄, a metal atom takes 4 hfac in exchange for the surface's halide", "what_changes": "the face or the site", "about": "These values are gathered from the members' own records, and the series may have further members that aren't given here. A pair of members is compared in the methods that have both. The methods disagree on it if two put it in opposite orders, each by more than any stated margin, and it's otherwise too close to tell if one is within that margin. Signs are counted likewise. A percentage is null where the mean size is within the margin. Agreement between methods doesn't show that they're right.", "quantities": [{"quantity": "the energy to take up the last ligand from its acid, in eV", "methods_and_checks": ["A model of a step in thermal atomic layer etching. Materials and reagents are varied systematically, so this pair needn't be a known or workable etch. Each value is the energy of its equation's right side less the left, so a large positive one is a very unfavourable step. What isn't in square brackets is a gas. Each gas is the one written molecule, though some would condense or form dimers, as those of Al and Ga do strongly. Plane-wave PAW DFT, with no zero-point terms. Learned potentials proposed the structures, r²SCAN+rVV10 converged them, and any other method is a single point on those. RPBE has no dispersion term, so can put a state that dispersion binds, as it does a large adsorbed molecule, far too high. This sort missed our check against the temperatures at which chlorosilanes and TiCl₄ begin to etch fluoride powders, which tests only an order. Over 17 cases, the energy of an atom's whole removal from one flat face in r²SCAN+rVV10 put 28 of 38 like pairs (74%) in the measured order, where the mark was 75% and chance gives 50%. Those cases rest on seven slabs, and no other ligand or sort of surface was tested. With two or more ligands on the atom, one search alone can miss a far lower form. "], "members": [{"member": "amorphous ZrF₄", "note": "[Zr with 3 hfac] + Hhfac → [Zr with 4 hfac] + HF. With 4 hfac, the Zr atom has moved 2.3 Å from its site, and is already partly removed. hfac is hexafluoroacetylacetonate. By a learned potential, the surface with 3 hfac on its Zr atom and 3 F fewer is metastable by about 0.6 eV. Its own record lists a doubt.", "HSE06-D3(BJ)": 0.9, "rev-vdW-DF2": 0.72, "RPBE": 0.79, "ωB97M-V": 1.03}, {"member": "β-ZrF₄(-111)", "note": "[Zr with 3 hfac] + Hhfac → [Zr with 4 hfac] + HF. With 3 hfac, the Zr atom has moved 2.3 Å from its site, and is already partly removed. With 4 hfac, the Zr atom has moved 4.6 Å from its site, and is already partly removed. hfac is hexafluoroacetylacetonate. By a learned potential, the surface with 3 hfac on its Zr atom and 3 F fewer is metastable by about 0.4 eV. Its own record lists a doubt.", "r²SCAN+rVV10": 1.03, "HSE06-D3(BJ)": 0.75, "rev-vdW-DF2": 0.71, "RPBE": 0.1, "ωB97M-V": 1.09}, {"member": "β-ZrF₄(100)", "note": "[Zr with 3 hfac] + Hhfac → [Zr with 4 hfac] + HF. With 4 hfac, the Zr atom has moved 3.0 Å from its site, and is already partly removed. hfac is hexafluoroacetylacetonate. By a learned potential, the surface with 4 hfac on its Zr atom and 4 F fewer is metastable by about 0.4 eV. Its own record lists a doubt.", "r²SCAN+rVV10": 0.86, "ωB97M-V": 0.73}, {"member": "β-ZrF₄(100) with one added ZrF₄ unit", "note": "[Zr with 3 hfac] + Hhfac → [Zr with 4 hfac] + HF. It starts from a rebuilt surface, 0.06 eV below the prepared one in r²SCAN+rVV10, in which the Zr atom has 6 F as neighbours. HSE06-D3(BJ), rev-vdW-DF2 and above all RPBE put the prepared surface below the rebuilt one, which shifts their values wherever only one side is rebuilt. With 3 hfac, 1 of the surface's own F has gone to a new site, and that state's energy includes this, on which the methods can differ much. hfac is hexafluoroacetylacetonate. Its own record lists a doubt.", "r²SCAN+rVV10": 0.43, "HSE06-D3(BJ)": 0.7, "rev-vdW-DF2": 0.66, "RPBE": 1.89, "ωB97M-V": 0.42}]}, {"quantity": "the energy for the atom to leave with its ligands, in eV", "methods_and_checks": ["A model of a step in thermal atomic layer etching. Materials and reagents are varied systematically, so this pair needn't be a known or workable etch. Each value is the energy of its equation's right side less the left, so a large positive one is a very unfavourable step. What isn't in square brackets is a gas. Each gas is the one written molecule, though some would condense or form dimers, as those of Al and Ga do strongly. Plane-wave PAW DFT, with no zero-point terms. Learned potentials proposed the structures, r²SCAN+rVV10 converged them, and any other method is a single point on those. RPBE has no dispersion term, so can put a state that dispersion binds, as it does a large adsorbed molecule, far too high. This sort missed our check against the temperatures at which chlorosilanes and TiCl₄ begin to etch fluoride powders, which tests only an order. Over 17 cases, the energy of an atom's whole removal from one flat face in r²SCAN+rVV10 put 28 of 38 like pairs (74%) in the measured order, where the mark was 75% and chance gives 50%. Those cases rest on seven slabs, and no other ligand or sort of surface was tested. With two or more ligands on the atom, one search alone can miss a far lower form. "], "members": [{"member": "amorphous ZrF₄", "note": "[Zr with 4 hfac] → [vacancy] + Zr(hfac)₄. With 4 hfac, the Zr atom has moved 2.3 Å from its site, and is already partly removed. By a learned potential, the surface with 4 hfac on its Zr atom and 4 F fewer is metastable by about 0.3 eV. Its own record lists a doubt.", "r²SCAN+rVV10": 1.81, "ωB97M-V": 1.68}, {"member": "β-ZrF₄(-111)", "note": "[Zr with 4 hfac] → [vacancy] + Zr(hfac)₄. With 4 hfac, the Zr atom has moved 4.6 Å from its site, and is already partly removed. Its own record lists a doubt.", "r²SCAN+rVV10": 1.21, "HSE06-D3(BJ)": 1.1, "rev-vdW-DF2": 0.83, "RPBE": -0.85, "ωB97M-V": 1.07}, {"member": "β-ZrF₄(100)", "note": "[Zr with 4 hfac] → [vacancy] + Zr(hfac)₄. With 4 hfac, the Zr atom has moved 3.0 Å from its site, and is already partly removed. By a learned potential, the surface with 4 hfac on its Zr atom and 4 F fewer is metastable by about 0.4 eV. Its own record lists a doubt.", "r²SCAN+rVV10": 2.35, "HSE06-D3(BJ)": 1.0, "ωB97M-V": 2.44}, {"member": "β-ZrF₄(100) with one added ZrF₄ unit", "note": "[Zr with 4 hfac] → [vacancy] + Zr(hfac)₄. It starts from a rebuilt surface, 0.06 eV below the prepared one in r²SCAN+rVV10, in which the Zr atom has 6 F as neighbours. HSE06-D3(BJ), rev-vdW-DF2 and above all RPBE put the prepared surface below the rebuilt one, which shifts their values wherever only one side is rebuilt. Its own record lists a doubt.", "r²SCAN+rVV10": 2.28, "HSE06-D3(BJ)": 1.36, "rev-vdW-DF2": 1.12, "RPBE": -2.95, "ωB97M-V": 2.24}]}, {"quantity": "the energy of the whole removal from this site, in eV", "methods_and_checks": ["A model of a step in thermal atomic layer etching. Materials and reagents are varied systematically, so this pair needn't be a known or workable etch. Each value is the energy of its equation's right side less the left, so a large positive one is a very unfavourable step. What isn't in square brackets is a gas. Each gas is the one written molecule, though some would condense or form dimers, as those of Al and Ga do strongly. Plane-wave PAW DFT, with no zero-point terms. Learned potentials proposed the structures, r²SCAN+rVV10 converged them, and any other method is a single point on those. RPBE has no dispersion term, so can put a state that dispersion binds, as it does a large adsorbed molecule, far too high. This sort missed our check against the temperatures at which chlorosilanes and TiCl₄ begin to etch fluoride powders, which tests only an order. Over 17 cases, the energy of an atom's whole removal from one flat face in r²SCAN+rVV10 put 28 of 38 like pairs (74%) in the measured order, where the mark was 75% and chance gives 50%. Those cases rest on seven slabs, and no other ligand or sort of surface was tested. With two or more ligands on the atom, one search alone can miss a far lower form. "], "members": [{"member": "amorphous ZrF₄", "note": "[surface] + 4 Hhfac → [vacancy] + Zr(hfac)₄ + 4 HF. Its own record lists a doubt.", "r²SCAN+rVV10": 2.37, "HSE06-D3(BJ)": 2.33, "rev-vdW-DF2": 2.19, "ωB97M-V": 2.18}, {"member": "β-ZrF₄(-111)", "note": "[surface] + 4 Hhfac → [vacancy] + Zr(hfac)₄ + 4 HF. Its own record lists a doubt.", "r²SCAN+rVV10": 2.14, "HSE06-D3(BJ)": 2.01, "rev-vdW-DF2": 1.82, "RPBE": 1.93, "ωB97M-V": 1.95}, {"member": "β-ZrF₄(100)", "note": "[surface] + 4 Hhfac → [vacancy] + Zr(hfac)₄ + 4 HF. Its own record lists a doubt.", "r²SCAN+rVV10": 2.84, "HSE06-D3(BJ)": 2.69, "rev-vdW-DF2": 2.36, "RPBE": 2.05, "ωB97M-V": 2.7}, {"member": "β-ZrF₄(100) with one added ZrF₄ unit", "note": "[surface] + 4 Hhfac → [vacancy] + Zr(hfac)₄ + 4 HF. It starts from a rebuilt surface, 0.06 eV below the prepared one in r²SCAN+rVV10, in which the Zr atom has 6 F as neighbours. HSE06-D3(BJ), rev-vdW-DF2 and above all RPBE put the prepared surface below the rebuilt one, which shifts their values wherever only one side is rebuilt. Its own record lists a doubt.", "r²SCAN+rVV10": 1.49, "HSE06-D3(BJ)": 1.13, "ωB97M-V": 1.32}]}]}